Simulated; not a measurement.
{"series": "Sc through openings in monolayer 1T-HfSe₂", "what_changes": "the opening", "about": "These values are gathered from the members' own records, and the series may have further members that aren't given here. A pair of members is compared in the methods that have both. The methods disagree on it if two put it in opposite orders, each by more than any stated margin, and it's otherwise too close to tell if one is within that margin. Signs are counted likewise. A percentage is null where the mean size is within the margin. Agreement between methods doesn't show that they're right.", "quantities": [{"quantity": "the barrier for one neutral atom to pass through, from where it lands on the upper face (0 where it falls into the opening; a low one can hide a deep trap, as it leaves out the energy to get away), in eV", "methods_and_checks": ["Plane-wave PAW DFT in our DFT code, on a neutral, free-standing sheet. r²SCAN+rVV10 (in TaS₂ and NbS₂, rev-vdW-DF2) relaxed the minima and paths, which the learned potential PET-MAD-S 1.6 proposed, and the other functionals are single points at its structures. The barriers are unchecked, as we found no measured one for a metal's passage through a known opening. Against related measurements, mostly on supported sheets or bulk crystals, r²SCAN+rVV10 missed two of our marks. Taking a top under the free atom's energy plus 0.3 eV as passable, it gave 4 of 5 reported outcomes (3 of them inferred with DFT's help), but not the only one that was blocked, Au at bilayer silica. For K on graphene it gave a binding 46% (0.46 eV) stronger, and a height just over 7% lower, than those on graphite, against marks of 25% and 7%. It met our marks on 6 bond lengths in graphene's holes (1.2% off on average; 4 are EXAFS fits of N-doped carbon powders) and on adatoms' sites and magnetism (5 of 6 right, but not Co's site). The search can miss a lower path or minimum. A second one, with other random starts and twice the effort, moved 5 of 58 random cases' barriers by over 0.1 eV: one down by 0.4 eV (53%), and four up by 8 to 14%. Another learned potential led DFT to a barrier over 0.1 eV lower in 2 of 27 (by 4 to 5%), and to such a deeper minimum in 1 of 28 (by 7% of its binding). Cells about twice as large moved 10 barriers by 0.05 eV on average (1.5% of their mean, but 45% of the smallest), and their binding energies by up to 7%, though the cases that depend most on the k-mesh weren't among them. In 4 cases VASP, on the same structures, differed by up to 0.02 eV in the barrier (at most 8%) and up to 0.13 eV in the binding energy (29% of that one)."], "members": [{"member": "no defect", "note": "The finer k-mesh moved r²SCAN+rVV10's binding energy from 4.56 to 3.95 eV, so it probably depends on the cell's size too. On that mesh the guest leaves a band partly filled, which at this coverage costs an energy that a lone atom wouldn't pay.", "r²SCAN+rVV10": 2.64, "HSE06+rVV10": 2.51, "rev-vdW-DF2": 2.3, "RPBE": 2.32}, {"member": "one Se vacancy in the upper face", "note": "The finer k-mesh moved r²SCAN+rVV10's barrier from 1.65 to 2.14 eV, so it probably depends on the cell's size too. On that mesh the guest leaves a band partly filled, which at this coverage costs an energy that a lone atom wouldn't pay.", "r²SCAN+rVV10": 2.14, "HSE06+rVV10": 2.08, "rev-vdW-DF2": 1.62, "RPBE": 1.74}, {"member": "two Se vacancies, one in each face and as close as they can be", "note": "The finer k-mesh moved r²SCAN+rVV10's barrier from 1.13 to 1.40 eV, so it probably depends on the cell's size too. On that mesh the guest leaves a band partly filled, which at this coverage costs an energy that a lone atom wouldn't pay. ", "r²SCAN+rVV10": 1.4, "HSE06+rVV10": 1.4, "rev-vdW-DF2": 1.07, "RPBE": 1.34}], "agreement": {"margin": 0.1, "all methods": {"on_each_member's_sign": {"agree": 3, "disagree": 0}, "on_each_pair's_order": {"agree": 3, "disagree": 0}}, "HSE06+rVV10 against r²SCAN+rVV10": {"on_each_member's_sign": {"agree": 3, "disagree": 0}, "on_each_pair's_order": {"agree": 3, "disagree": 0}, "mean_difference": -0.0633, "mean_absolute_difference_as_percent_of_the_mean_size": 3.1, "mean_absolute_difference_in_changes_between_members_as_percent_of_their_mean_size": 10.5}, "rev-vdW-DF2 against r²SCAN+rVV10": {"on_each_member's_sign": {"agree": 3, "disagree": 0}, "on_each_pair's_order": {"agree": 3, "disagree": 0}, "mean_difference": -0.397, "mean_absolute_difference_as_percent_of_the_mean_size": 19.3, "mean_absolute_difference_in_changes_between_members_as_percent_of_their_mean_size": 15.3}, "RPBE against r²SCAN+rVV10": {"on_each_member's_sign": {"agree": 3, "disagree": 0}, "on_each_pair's_order": {"agree": 3, "disagree": 0}, "mean_difference": -0.26, "mean_absolute_difference_as_percent_of_the_mean_size": 12.6, "mean_absolute_difference_in_changes_between_members_as_percent_of_their_mean_size": 27.4}}}, {"quantity": "the atom's binding energy in the deepest minimum that was found at the opening with the sheet's atoms in their places, from the free atom (positive where it binds), in eV", "methods_and_checks": ["Plane-wave PAW DFT in our DFT code, on a neutral, free-standing sheet. r²SCAN+rVV10 (in TaS₂ and NbS₂, rev-vdW-DF2) relaxed the minima and paths, which the learned potential PET-MAD-S 1.6 proposed, and the other functionals are single points at its structures. The barriers are unchecked, as we found no measured one for a metal's passage through a known opening. Against related measurements, mostly on supported sheets or bulk crystals, r²SCAN+rVV10 missed two of our marks. Taking a top under the free atom's energy plus 0.3 eV as passable, it gave 4 of 5 reported outcomes (3 of them inferred with DFT's help), but not the only one that was blocked, Au at bilayer silica. For K on graphene it gave a binding 46% (0.46 eV) stronger, and a height just over 7% lower, than those on graphite, against marks of 25% and 7%. It met our marks on 6 bond lengths in graphene's holes (1.2% off on average; 4 are EXAFS fits of N-doped carbon powders) and on adatoms' sites and magnetism (5 of 6 right, but not Co's site). The search can miss a lower path or minimum. A second one, with other random starts and twice the effort, moved 5 of 58 random cases' barriers by over 0.1 eV: one down by 0.4 eV (53%), and four up by 8 to 14%. Another learned potential led DFT to a barrier over 0.1 eV lower in 2 of 27 (by 4 to 5%), and to such a deeper minimum in 1 of 28 (by 7% of its binding). Cells about twice as large moved 10 barriers by 0.05 eV on average (1.5% of their mean, but 45% of the smallest), and their binding energies by up to 7%, though the cases that depend most on the k-mesh weren't among them. In 4 cases VASP, on the same structures, differed by up to 0.02 eV in the barrier (at most 8%) and up to 0.13 eV in the binding energy (29% of that one)."], "members": [{"member": "no defect", "note": "The finer k-mesh moved r²SCAN+rVV10's binding energy from 4.56 to 3.95 eV, so it probably depends on the cell's size too. On that mesh the guest leaves a band partly filled, which at this coverage costs an energy that a lone atom wouldn't pay.", "r²SCAN+rVV10": 3.95, "HSE06+rVV10": 3.56, "rev-vdW-DF2": 4.15, "RPBE": 3.59}, {"member": "one Se vacancy in the upper face", "note": "In r²SCAN+rVV10 a minimum away from the opening lies 0.31 eV deeper. The finer k-mesh moved r²SCAN+rVV10's barrier from 1.65 to 2.14 eV, so it probably depends on the cell's size too. On that mesh the guest leaves a band partly filled, which at this coverage costs an energy that a lone atom wouldn't pay.", "r²SCAN+rVV10": 3.97, "HSE06+rVV10": 3.72, "rev-vdW-DF2": 3.86, "RPBE": 3.37}, {"member": "two Se vacancies, one in each face and as close as they can be", "note": "The finer k-mesh moved r²SCAN+rVV10's barrier from 1.13 to 1.40 eV, so it probably depends on the cell's size too. On that mesh the guest leaves a band partly filled, which at this coverage costs an energy that a lone atom wouldn't pay. ", "r²SCAN+rVV10": 4.18, "HSE06+rVV10": 3.93, "rev-vdW-DF2": 4.09, "RPBE": 3.59}], "agreement": {"margin": 0.1, "all methods": {"on_each_member's_sign": {"agree": 3, "disagree": 0}, "on_each_pair's_order": {"agree": 1, "disagree": 1, "too_close_to_tell": 1}}, "HSE06+rVV10 against r²SCAN+rVV10": {"on_each_member's_sign": {"agree": 3, "disagree": 0}, "on_each_pair's_order": {"agree": 2, "disagree": 0, "too_close_to_tell": 1}, "mean_difference": -0.297, "mean_absolute_difference_as_percent_of_the_mean_size": 7.4, "mean_absolute_difference_in_changes_between_members_as_percent_of_their_mean_size": 60.9}, "rev-vdW-DF2 against r²SCAN+rVV10": {"on_each_member's_sign": {"agree": 3, "disagree": 0}, "on_each_pair's_order": {"agree": 1, "disagree": 0, "too_close_to_tell": 2}, "mean_difference": 0.0, "mean_absolute_difference_as_percent_of_the_mean_size": 3.3, "mean_absolute_difference_in_changes_between_members_as_percent_of_their_mean_size": 134.8}, "RPBE against r²SCAN+rVV10": {"on_each_member's_sign": {"agree": 3, "disagree": 0}, "on_each_pair's_order": {"agree": 1, "disagree": 0, "too_close_to_tell": 2}, "mean_difference": -0.517, "mean_absolute_difference_as_percent_of_the_mean_size": 12.8, "mean_absolute_difference_in_changes_between_members_as_percent_of_their_mean_size": 104.3}}}]}